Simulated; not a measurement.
{"formula": "CsRe3O6F10", "space_group": "P-1", "property": "spin–orbit splittings at the band edges", "method": {"name": "r²SCAN with spin–orbit coupling", "program": "dft", "known_error": "In our tests on 11 semiconductors with no atom heavier than tellurium, r²SCAN's split-off energies were typically 5% under the measured ones (in Carrier and Wei, arXiv:cond-mat/0403409), while its gaps are usually too narrow, and its spin splittings have had only one test against measurement (Sakano et al., arXiv:1205.3005)."}, "notes": ["The bands, and so the gap, were made self-consistent with spin–orbit coupling, with no atom moved.", "The crystal has an inversion, which with time reversal keeps every level twofold, so no band's spins are split.", "Coordinates of k are in the reciprocal axes of the conventional cell.", "The remaining notes are on the crystal's structure and ground state.", "The gap of a halide in r²SCAN is typically 25 to 35% too narrow, by our tests.", "With spin–orbit coupling a gap in r²SCAN is usually too narrow, so it needn't be nearer the real one than the gap without."], "caution": "The crystal's structure or ground state is in some doubt; see the notes after the results.", "structure": {"cell": {"a": 7.232, "b": 9.898, "c": 10.39, "alpha": 114.92, "beta": 90.87, "gamma": 93.17}, "sites": [["Cs", "2i", 0.1884, 0.2106, 0.1201], ["Re", "2i", 0.2389, 0.4777, 0.6703], ["Re", "2i", 0.2605, 0.7216, 0.1175], ["Re", "2i", 0.2821, 0.8699, 0.6384], ["O", "2i", 0.2255, 0.4113, 0.4924], ["O", "2i", 0.2664, 0.8322, 0.2919], ["O", "2i", 0.2955, 0.3294, 0.6969], ["O", "2i", 0.3133, 0.5544, 0.1108], ["O", "2i", 0.355, 0.0186, 0.6111], ["O", "2i", 0.3843, 0.7276, 0.5108], ["F", "2i", -0.006, 0.3265, 0.9093], ["F", "2i", 0.013, 0.5348, 0.3023], ["F", "2i", 0.0517, 0.8301, 0.5449], ["F", "2i", 0.1358, 0.9668, 0.8023], ["F", "2i", 0.1693, 0.6865, 0.6914], ["F", "2i", 0.1957, 0.8701, 0.0525], ["F", "2i", 0.239, 0.6017, 0.8871], ["F", "2i", 0.4582, 0.8912, 0.7804], ["F", "2i", 0.4739, 0.5722, 0.6994], ["F", "2i", 0.5023, 0.2284, 0.9226]], "relaxed_in": "r²SCAN", "starting_structure": "a measured one from the Crystallography Open Database"}, "values": {"r²SCAN_gap_without_the_coupling_eV": 3.73, "r²SCAN_gap_with_the_coupling_eV": 3.62, "valence_top_at": "zone-boundary point k = (0, 0.5, −0.5)", "conduction_bottom_at": "zone-boundary point k = (0.5, −0.5, 0)", "valence_spin_splitting_meV": 0, "valence_spin_splitting_coefficient_α_eV_Å": 0, "conduction_spin_splitting_meV": 0, "conduction_spin_splitting_coefficient_α_eV_Å": 0}, "ground_state": {"method": "r²SCAN", "program": "dft", "energy_above_hull_meV_per_atom": 0, "magnetic_order": "none"}, "notes_on_the_results": {"notes": ["Without the coupling, neither edge is a threefold level that lies clear of the other bands, so no split-off energy is given.", "The remaining notes are on the crystal's structure and ground state.", "The ground state's band edges weren't searched for again with spin–orbit coupling, so its gap with that may be too wide."]}, "run_times": {"this_property": ["r²SCAN+SOC single point with band energies (40 atoms, 24 k-points, with a search for the band edges over many further k-points): 45 s on 16 vCPUs (AMD EPYC)."]}}